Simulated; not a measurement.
{"formula": "SrBiRuO6", "space_group": "P-31c", "property": "band gap and magnetic moments under pressure", "method": {"name": "r²SCAN, from cells of slightly less and more volume with the shape and atoms relaxed, at 0 K", "program": "dft", "known_error": "In our tests of r²SCAN on nine mostly stiff crystals without moments, the gap's dE/d ln V was on average 1.0 eV from the measured one and its dE/dP 7 meV per GPa, though a soft crystal's error per GPa can be many times that, and those tests say nothing of a magnet's slopes."}, "notes": ["The slopes leave out spin–orbit coupling, which can change them.", "The remaining notes are on the crystal's structure and ground state.", "The magnetic orders were compared without spin–orbit coupling, which is strong on Ru, and can change which is lowest.", "r²SCAN can choose the wrong magnetic order, or give one to a crystal that really has none."], "caution": "Some of these results are doubtful; see the notes after them.", "values": {"gap_slope_with_pressure_meV_per_GPa": -0.5, "gap_slope_with_log_volume_eV": 0.04, "least_direct_gap_slope_with_log_volume_eV": -0.46, "log_moment_slope_with_log_volume": 0.04, "hydrostatic_bulk_modulus_GPa": 81.3}, "structure": {"cell": {"a": 5.406, "c": 10.621}, "sites": [["Sr", "2b", 0, 0, 0], ["Bi", "2c", "1/3", "2/3", 0.25], ["Ru", "2d", "2/3", "1/3", 0.25], ["O", "12i", 0.0248, 0.3847, 0.6456]], "relaxed_in": "r²SCAN", "starting_structure": "a calculated one from the Alexandria database"}, "ground_state": {"method": "r²SCAN", "program": "dft", "energy_above_hull_meV_per_atom": 18, "band_gap_eV": 0.84, "band_gap_with_spin_orbit_eV": 0.84, "magnetic_order": "antiferromagnetic"}, "notes_on_the_results": {"notes": ["With 2% less and more volume (steps of 0.02 in ln V), and the shape and atoms relaxed, in the same magnetic order, the pressure changes by +1.69 and −1.56 GPa, which is a bulk modulus of 81.3 GPa. Each 1% of volume changes a by 0.13% and c by 0.73%.", "The r²SCAN gap changes by −2 meV when squeezed and by 0 meV when stretched, so dE/d ln V is 0.04 eV and dE/dP is −0.5 meV per GPa. The two sides differ, so that slope is rough.", "The least direct gap changes by +9 meV when squeezed and by −10 meV when stretched, so its dE/d ln V is −0.46 eV and its dE/dP is 5.7 meV per GPa.", "The integral of the spin density's size, which is 0.32 μB per atom, changes by −0.09% when squeezed and by +0.08% when stretched, so d ln m/d ln V is 0.04.", "A slope of under 1 eV in the volume is within the method's error, so even its sign is unsure.", "The remaining notes are on the crystal's structure and ground state.", "A non-collinear magnetic order, of which none was calculated, is likely to be lower.", "Without a U, the gap in r²SCAN of a compound with moments on an open d shell can be several times too narrow."]}, "run_times": {"this_property": ["r²SCAN relaxation in a fixed cell, 7 runs (36 atoms, 72 k-points, spin-polarised): from 36 s (1 step) to 97 s (6 steps) on 16 vCPUs (AMD EPYC), summing to 8.2 min.", "r²SCAN single point with band energies, 3 runs (36 atoms, 72 k-points, spin-polarised): from 69 s (bands at 73 k-points) to 90 s (bands at 17 k-points) on 16 vCPUs, summing to 3.9 min.", "Together these used 3.2 vCPU-hours."]}}